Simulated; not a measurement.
{"formula": "NaBCl4", "space_group": "I-42m", "property": "relaxed structure and formation energy", "method": {"name": "r²SCAN", "program": "dft", "known_error": "On oxides and halides in our tests, it missed measured formation enthalpies by 0.07 eV per atom and volumes by 1% on average. Its competing phases and elements may have used any of our builds. Put on one zero, their energies agreed within 0.13 meV per atom in nine of ten, but about one magnetic run in fifty ended in another state."}, "notes": ["A learned potential took the relaxation's first steps, and DFT finished it. No distortion of lower symmetry was looked for, except any that an order of spins or orbitals brings, so the crystal may be unstable against one.", "The hull is built from a list of measured and predicted phases of these elements, in the same method. Most of those were relaxed by a learned potential and then loosely by DFT, which in a few left the potential's cell as it was.", "The formation energy is relative to bcc Na, α-rhombohedral B and Cl₂ molecules.", "The gap of a halide in r²SCAN is typically 25 to 35% too narrow, by our tests."], "values": {"formation_energy_eV_per_atom": -1.435, "energy_above_hull_meV_per_atom": 13, "cohesive_energy_eV_per_atom": 3.51, "band_gap_eV": 6.11, "gap_is_direct": false, "least_direct_gap_eV": 6.14, "density_g_per_cm3": 2.08, "volume_Å3_per_atom": 23.4, "magnetic_order": "none", "dimensions_of_bonding": 3, "is_polar": false, "nearest_neighbours_Å": {"B–Cl": 1.86, "Na–Cl": 2.97}, "neighbours": {"Na": "8 Cl (4 at 2.97 and 4 at 3.08 Å) [NaCl₈ triangular dodecahedron]", "B": "4 Cl at 1.86 Å", "Cl": "1 B at 1.86 Å and 2 Na at 2.97 and 3.08 Å"}, "lowest_mixture_of_other_formulas": [{"formula": "BCl3", "space_group": "P6_3/m", "share_of_atoms": 0.667, "formation_energy_eV_per_atom": -1.123, "structure_is_from": "the Materials Project"}, {"formula": "NaCl", "space_group": "Fm-3m", "share_of_atoms": 0.333, "formation_energy_eV_per_atom": -2.098, "structure_is_from": "the Materials Project"}], "energy_above_that_mixture_meV_per_atom": 13}, "structure": {"cell": {"a": 6.212, "c": 7.276}, "sites": [["Na", "2a", 0, 0, 0], ["B", "2b", 0, 0, 0.5], ["Cl", "8i", 0.172, 0.172, 0.3509]], "relaxed_in": "r²SCAN", "before_relaxation": {"source": "a calculated one, made by putting other elements into a structure from the Materials Project or the Crystallography Open Database and relaxing it with the learned potential PET-OMat", "space_group": "I-42m", "cell": {"a": 6.173, "c": 7.729}, "sites": [["Na", "2a", 0, 0, 0], ["B", "2b", 0, 0, 0.5], ["Cl", "8i", 0.173, 0.173, 0.3586]]}}, "notes_on_the_results": {"notes": ["Through its 8 Cl, Na shares edges with 2 B, and corners with 8 Na and 4 B. Through its 4 Cl, B shares edges with 2 Na, and corners with 4 Na.", "Another structure of this formula, one built by analogy with a form of LiGaCl₄, in space group P2_1/c, lies 10 meV per atom below the crystal. That structure has a formation energy of −1.444 eV per atom and 24.4 Å³ per atom, and is listed with 24 atoms in its primitive cell. On its own mesh of k-points, that structure's gap is 6.6 eV in r²SCAN.", "No moments survive from a start with parallel spins.", "The band gap is indirect, from the zone-boundary point k = (0, 0, 1) to Γ. The least direct gap lies at the zone-boundary point k = (0, 0, 1). Here k is in the reciprocal axes of the conventional cell."]}, "run_times": {"relaxation_and_ground_state": ["r²SCAN single point, 2 runs (6 atoms): 7 s (4×4×4 k-mesh, spin-polarised) and 8 s (7×7×7 k-mesh) on 4 vCPUs (Intel Xeon).", "r²SCAN relaxation (6 atoms, 4×4×4 k-mesh, 5 steps): 9 s on 4 vCPUs (Intel Xeon).", "r²SCAN single point with band energies, 2 runs (6 atoms, 4×4×4 k-mesh): 5 s (bands at 6 k-points) and 8 s (bands at 57 k-points) on 4 vCPUs (Intel Xeon).", "Together these used 2.5 vCPU-minutes."]}}